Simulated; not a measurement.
{"formula": "BaRh3Ge6", "space_group": "Cmcm", "property": "optical response and colour of a metal", "method": {"name": "r²SCAN", "program": "dft", "known_error": "In our tests on 21 metals, its reflectance near 633 nm missed the measured one by 4 percentage points in the median, but by 19 to 28 in copper, TiN and AuAl₂, and in an earlier test by 38 in VN."}, "notes": ["The spectrum is that of independent particles, without local fields or spin–orbit coupling. The free electrons' damping isn't calculated, but taken as 0.1 eV. The transitions between bands are smeared by 0.1 eV, and their lifetimes, which would smooth peaks and dips, are left out.", "A reflectance is a flat surface's at normal incidence, and the colour is that of its mirror reflection in daylight. They and ε are means over polarisations. The film is free-standing and has that mean ε, and the sunlight is AM1.5G. The sphere is far smaller than the wavelength, and a value for a range is a mean over photon energy.", "The lowest plasmon is taken as the first energy at which ε₁ rises through zero with an ε₂ under 2, or under 5 if that zero is sharp. The strongest peak of energy loss can lie far higher. Over 8 eV ε₁ often grazes zero, so the plasmon can be many eV wide, and another zero could have counted. Its energy hasn't been tested against measurement."], "structure": {"cell": {"a": 7.449, "b": 24.597, "c": 4.242}, "sites": [["Ba", "4c", 0, 0.0882, 0.25], ["Rh", "4c", 0, 0.5392, 0.25], ["Rh", "8g", 0.1987, 0.7128, 0.25], ["Ge", "4c", 0, 0.2514, 0.25], ["Ge", "4c", 0, 0.6349, 0.25], ["Ge", "8g", 0.1901, 0.8261, 0.25], ["Ge", "8g", 0.1905, 0.4522, 0.25]], "relaxed_in": "r²SCAN", "starting_structure": "a guess, made by putting other elements into another crystal's structure, and relaxing or resizing it with learned potentials"}, "values": {"unscreened_plasma_energy_of_free_electrons_eV": 3.22, "least_unscreened_plasma_energy_over_polarisations_eV": 1.54, "polarisation_of_plasmon_and_onset": "along c", "lowest_plasmon_eV": 15.52, "interband_onset_eV": null, "reflectance_percent": {"450 nm": 46, "550 nm": 45, "633 nm": 45, "650 nm": 45}, "permittivity_at_633_nm": {"ε1": 5.4, "ε2": 16}, "interband_ε2": {"0.5 eV": 38, "0.75 eV": 21, "1 eV": 28, "1.25 eV": 22, "1.5 eV": 20, "2 eV": 15, "3 eV": 15, "5 eV": 11}, "colour_CIELAB": {"L*": 73, "a*": 1, "b*": -1, "C*": 1}, "sunlight_absorbed_by_an_opaque_piece_percent": 49, "daylight_through_a_10_nm_film_percent": 28, "width_of_hyperbolic_range_eV": 0.12, "absorption_of_a_small_sphere_in_water_um2_per_um3": {"400 to 700 nm": 13, "700 to 1350 nm": 6.4}, "mean_interband_ε2_from_800_to_2500_nm": 24}, "ground_state": {"method": "r²SCAN", "program": "dft", "energy_above_hull_meV_per_atom": 56, "magnetic_order": "none"}, "notes_on_the_results": {"notes": ["The free electrons' plasma energy is 3.22 eV (2.7 along a, 1.5 along b and 4.6 along c). The plasmon is given for light polarised along c, where the crystal conducts best. That polarisation's ε₁ first rises through zero at 1.41 eV, but with an ε₂ of 16 that is too damped to count as a plasmon. The lowest zero that is sharp, or has little loss, is the plasmon at 15.52 eV.", "For light polarised along c, the ε₂ of the transitions between bands is already over 1 at 0.3 eV, the lowest energy that is looked at, so no onset is given. A clear window, in which it stays under 1 just above the plasmon, is looked for only where the plasmon lies under 5 eV.", "At 633 nm, depending on the polarisation, it reflects 46% along a, 47% along b and 42% along c, a contrast of 5 points.", "The absorption of a small sphere of it in water has no strong, clear peak between 0.5 and 5 eV, but rises to 47 μm² per μm³ by 5 eV. The sphere's plasmon needs ε₁ near −3.5 and a small ε₂.", "From 0.57 eV to 0.69 eV the crystal is hyperbolic: ε₁ is negative for one polarisation and positive for another, and in both larger in size than ε₂. The loss matters least at 0.60 eV, where ε is −34 + 43i along a, 25 + 22i along b and −40 + 36i along c. Its lower end is set by the positive ε₁, and just beyond it ε is 23 + 23i along b. Its upper end is set by the negative ε₁, and just beyond it ε is −26 + 26i along c."]}, "run_times": {"this_property": ["r²SCAN single point with independent-particle optics (20 atoms, 200 k-points, 100-point k-mesh for the optics, 300 bands, k·p interpolation between the k-points): 2.0 min on 16 vCPUs (Intel Xeon)."]}}